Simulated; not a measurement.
{"series": "Responses to fields and strains: ZrO2 with 1 X on cation sites, 1 Sc on cation sites and 1 anion vacancy, in a cell of 32 formula units, stress-free", "what_changes": "the element X", "about": "These values are gathered from the members' own records, and the series may have further members that aren't given here. A pair of members is compared in the methods that have both. The methods disagree on it if two put it in opposite orders, each by more than any stated margin, and it's otherwise too close to tell if one is within that margin. Signs are counted likewise. A percentage is null where the mean size is within the margin. Agreement between methods doesn't show that they're right.", "quantities": [{"quantity": "the polar phase's mean static permittivity", "methods_and_checks": ["DFT, for one domain at 0 K, from structures that the learned potential PET-MAD proposed. Each functional has its own relaxations. Against measurements, the static permittivity of stress-free cells in r²SCAN+rVV10 had errors of −31 to +145% (8 values) in HfO2 and its alloys and −11 to +27% (6 values) in ZrO2 and its alloys."], "members": [{"member": "La", "r²SCAN+rVV10": 25.5, "r²SCAN": 26.4, "PBEsol": 26.9, "LDA": 25.1, "HSE06": 25.4}, {"member": "Al", "r²SCAN+rVV10": 26.2, "r²SCAN": 26.5, "PBEsol": 27.3, "LDA": 25.5, "HSE06": 25.3}, {"member": "Y", "r²SCAN+rVV10": 24.8, "r²SCAN": 25.6, "PBEsol": 26.1, "LDA": 24.5, "HSE06": 24.5}, {"member": "Gd", "r²SCAN+rVV10": 24.9, "r²SCAN": 25.7, "PBEsol": 26.2, "LDA": 24.6, "HSE06": 24.7}, {"member": "Ga", "r²SCAN+rVV10": 25.7, "r²SCAN": 26.3, "PBEsol": 26.9, "LDA": 25.6, "HSE06": 25.2}], "agreement": {"margin": 0.3, "all methods": {"on_each_member's_sign": {"agree": 5, "disagree": 0}, "on_each_pair's_order": {"agree": 6, "disagree": 0, "too_close_to_tell": 4}}, "r²SCAN against r²SCAN+rVV10": {"on_each_member's_sign": {"agree": 5, "disagree": 0}, "on_each_pair's_order": {"agree": 6, "disagree": 0, "too_close_to_tell": 4}, "mean_difference": 0.68, "mean_absolute_difference_as_percent_of_the_mean_size": 2.7, "mean_absolute_difference_in_changes_between_members_as_percent_of_their_mean_size": 38.9}, "PBEsol against r²SCAN+rVV10": {"on_each_member's_sign": {"agree": 5, "disagree": 0}, "on_each_pair's_order": {"agree": 8, "disagree": 0, "too_close_to_tell": 2}, "mean_difference": 1.26, "mean_absolute_difference_as_percent_of_the_mean_size": 5.0, "mean_absolute_difference_in_changes_between_members_as_percent_of_their_mean_size": 19.4}, "LDA against r²SCAN+rVV10": {"on_each_member's_sign": {"agree": 5, "disagree": 0}, "on_each_pair's_order": {"agree": 7, "disagree": 0, "too_close_to_tell": 3}, "mean_difference": -0.36, "mean_absolute_difference_as_percent_of_the_mean_size": 1.4, "mean_absolute_difference_in_changes_between_members_as_percent_of_their_mean_size": 36.1}, "HSE06 against r²SCAN+rVV10": {"on_each_member's_sign": {"agree": 5, "disagree": 0}, "on_each_pair's_order": {"agree": 6, "disagree": 0, "too_close_to_tell": 4}, "mean_difference": -0.4, "mean_absolute_difference_as_percent_of_the_mean_size": 1.6, "mean_absolute_difference_in_changes_between_members_as_percent_of_their_mean_size": 52.8}}}, {"quantity": "the polar phase's e33, in C/m²", "methods_and_checks": ["DFT, for one domain at 0 K, from structures that the learned potential PET-MAD proposed. Each functional has its own relaxations. Signs are for an axis along the polarisation, as counted from the fluorite structure. This quantity wasn't checked against measurements in HfO2 or ZrO2."], "members": [{"member": "La", "r²SCAN+rVV10": -1.65, "r²SCAN": -1.45, "PBEsol": -1.54, "LDA": -1.79, "HSE06": -1.37}, {"member": "Al", "r²SCAN+rVV10": -1.66, "r²SCAN": -1.32, "PBEsol": -1.52, "LDA": -1.49, "HSE06": -1.19}, {"member": "Y", "r²SCAN+rVV10": -1.46, "r²SCAN": -1.27, "PBEsol": -1.37, "LDA": -1.6, "HSE06": -1.19}, {"member": "Gd", "r²SCAN+rVV10": -1.49, "r²SCAN": -1.3, "PBEsol": -1.39, "LDA": -1.63, "HSE06": -1.21}, {"member": "Ga", "r²SCAN+rVV10": -1.39, "r²SCAN": -1.22, "PBEsol": -1.3, "LDA": -1.45, "HSE06": -1.13}], "agreement": {"margin": 0.015, "all methods": {"on_each_member's_sign": {"agree": 5, "disagree": 0}, "on_each_pair's_order": {"agree": 7, "disagree": 2, "too_close_to_tell": 1}}, "r²SCAN against r²SCAN+rVV10": {"on_each_member's_sign": {"agree": 5, "disagree": 0}, "on_each_pair's_order": {"agree": 9, "disagree": 0, "too_close_to_tell": 1}, "mean_difference": 0.218, "mean_absolute_difference_as_percent_of_the_mean_size": 14.2, "mean_absolute_difference_in_changes_between_members_as_percent_of_their_mean_size": 47.9}, "PBEsol against r²SCAN+rVV10": {"on_each_member's_sign": {"agree": 5, "disagree": 0}, "on_each_pair's_order": {"agree": 9, "disagree": 0, "too_close_to_tell": 1}, "mean_difference": 0.106, "mean_absolute_difference_as_percent_of_the_mean_size": 6.9, "mean_absolute_difference_in_changes_between_members_as_percent_of_their_mean_size": 16.4}, "LDA against r²SCAN+rVV10": {"on_each_member's_sign": {"agree": 5, "disagree": 0}, "on_each_pair's_order": {"agree": 7, "disagree": 2, "too_close_to_tell": 1}, "mean_difference": -0.062, "mean_absolute_difference_as_percent_of_the_mean_size": 8.5, "mean_absolute_difference_in_changes_between_members_as_percent_of_their_mean_size": 95.9}, "HSE06 against r²SCAN+rVV10": {"on_each_member's_sign": {"agree": 5, "disagree": 0}, "on_each_pair's_order": {"agree": 7, "disagree": 1, "too_close_to_tell": 2}, "mean_difference": 0.312, "mean_absolute_difference_as_percent_of_the_mean_size": 20.4, "mean_absolute_difference_in_changes_between_members_as_percent_of_their_mean_size": 58.9}}}, {"quantity": "the polar phase's d33 with its plane clamped, in pm/V", "methods_and_checks": ["DFT, for one domain at 0 K, from structures that the learned potential PET-MAD proposed. Each functional has its own relaxations. Signs are for an axis along the polarisation, as counted from the fluorite structure. This quantity wasn't checked against measurements in HfO2 or ZrO2."], "members": [{"member": "La", "r²SCAN+rVV10": -4.6, "r²SCAN": -3.98, "PBEsol": -4.4, "LDA": -4.97, "HSE06": -3.61}, {"member": "Al", "r²SCAN+rVV10": -4.9, "r²SCAN": -3.6, "PBEsol": -4.54, "LDA": -3.92, "HSE06": -3.08}, {"member": "Y", "r²SCAN+rVV10": -3.9, "r²SCAN": -3.37, "PBEsol": -3.79, "LDA": -4.28, "HSE06": -3.04}, {"member": "Gd", "r²SCAN+rVV10": -4.01, "r²SCAN": -3.47, "PBEsol": -3.88, "LDA": -4.4, "HSE06": -3.12}, {"member": "Ga", "r²SCAN+rVV10": -3.69, "r²SCAN": -3.24, "PBEsol": -3.59, "LDA": -3.81, "HSE06": -2.89}], "agreement": {"margin": 0.05, "all methods": {"on_each_member's_sign": {"agree": 5, "disagree": 0}, "on_each_pair's_order": {"agree": 7, "disagree": 3}}, "r²SCAN against r²SCAN+rVV10": {"on_each_member's_sign": {"agree": 5, "disagree": 0}, "on_each_pair's_order": {"agree": 9, "disagree": 1}, "mean_difference": 0.688, "mean_absolute_difference_as_percent_of_the_mean_size": 16.3, "mean_absolute_difference_in_changes_between_members_as_percent_of_their_mean_size": 57.4}, "PBEsol against r²SCAN+rVV10": {"on_each_member's_sign": {"agree": 5, "disagree": 0}, "on_each_pair's_order": {"agree": 10, "disagree": 0}, "mean_difference": 0.18, "mean_absolute_difference_as_percent_of_the_mean_size": 4.3, "mean_absolute_difference_in_changes_between_members_as_percent_of_their_mean_size": 19.6}, "LDA against r²SCAN+rVV10": {"on_each_member's_sign": {"agree": 5, "disagree": 0}, "on_each_pair's_order": {"agree": 7, "disagree": 3}, "mean_difference": -0.056, "mean_absolute_difference_as_percent_of_the_mean_size": 10.6, "mean_absolute_difference_in_changes_between_members_as_percent_of_their_mean_size": 96.2}, "HSE06 against r²SCAN+rVV10": {"on_each_member's_sign": {"agree": 5, "disagree": 0}, "on_each_pair's_order": {"agree": 7, "disagree": 1, "too_close_to_tell": 2}, "mean_difference": 1.07, "mean_absolute_difference_as_percent_of_the_mean_size": 25.4, "mean_absolute_difference_in_changes_between_members_as_percent_of_their_mean_size": 69.6}}}, {"quantity": "the tetragonal phase's mean static permittivity", "methods_and_checks": ["DFT, for one domain at 0 K, from structures that the learned potential PET-MAD proposed. Each functional has its own relaxations. Against measurements, the static permittivity of stress-free cells in r²SCAN+rVV10 had errors of −31 to +145% (8 values) in HfO2 and its alloys and −11 to +27% (6 values) in ZrO2 and its alloys."], "members": [{"member": "La", "note": "In r²SCAN and HSE06 the tetragonal cell has distorted with the cell's own period, and only 69 to 76% of the Hf and Zr that could have eight bonds keep them. That can halve its permittivity. The other methods are in a less distorted form.", "r²SCAN+rVV10": 46.1, "r²SCAN": 43.1, "PBEsol": 48.9, "LDA": 39.5, "HSE06": 36.7}, {"member": "Al", "r²SCAN+rVV10": 44.0, "r²SCAN": 54.4, "PBEsol": 47.5, "LDA": 36.3, "HSE06": 52.7}, {"member": "Y", "r²SCAN+rVV10": 43.9, "r²SCAN": 51.1, "PBEsol": 47.3, "LDA": 37.3, "HSE06": 47.8}, {"member": "Gd", "r²SCAN+rVV10": 44.8, "r²SCAN": 51.5, "PBEsol": 48.0, "LDA": 38.0, "HSE06": 47.8}, {"member": "Ga", "r²SCAN+rVV10": 42.5, "r²SCAN": 49.9, "PBEsol": 45.5, "LDA": 35.7, "HSE06": 47.3}], "agreement": {"margin": 0.4, "all methods": {"on_each_member's_sign": {"agree": 5, "disagree": 0}, "on_each_pair's_order": {"agree": 3, "disagree": 6, "too_close_to_tell": 1}}, "r²SCAN against r²SCAN+rVV10": {"on_each_member's_sign": {"agree": 5, "disagree": 0}, "on_each_pair's_order": {"agree": 3, "disagree": 5, "too_close_to_tell": 2}, "mean_difference": 5.74, "mean_absolute_difference_as_percent_of_the_mean_size": 15.7, "mean_absolute_difference_in_changes_between_members_as_percent_of_their_mean_size": 339.5}, "PBEsol against r²SCAN+rVV10": {"on_each_member's_sign": {"agree": 5, "disagree": 0}, "on_each_pair's_order": {"agree": 9, "disagree": 0, "too_close_to_tell": 1}, "mean_difference": 3.18, "mean_absolute_difference_as_percent_of_the_mean_size": 7.2, "mean_absolute_difference_in_changes_between_members_as_percent_of_their_mean_size": 22.2}, "LDA against r²SCAN+rVV10": {"on_each_member's_sign": {"agree": 5, "disagree": 0}, "on_each_pair's_order": {"agree": 9, "disagree": 0, "too_close_to_tell": 1}, "mean_difference": -6.9, "mean_absolute_difference_as_percent_of_the_mean_size": 15.6, "mean_absolute_difference_in_changes_between_members_as_percent_of_their_mean_size": 29.6}, "HSE06 against r²SCAN+rVV10": {"on_each_member's_sign": {"agree": 5, "disagree": 0}, "on_each_pair's_order": {"agree": 3, "disagree": 5, "too_close_to_tell": 2}, "mean_difference": 2.2, "mean_absolute_difference_as_percent_of_the_mean_size": 13.5, "mean_absolute_difference_in_changes_between_members_as_percent_of_their_mean_size": 469.1}}}, {"quantity": "the monoclinic phase's mean static permittivity", "methods_and_checks": ["DFT, for one domain at 0 K, from structures that the learned potential PET-MAD proposed. Each functional has its own relaxations. Against measurements, the static permittivity of stress-free cells in r²SCAN+rVV10 had errors of −31 to +145% (8 values) in HfO2 and its alloys and −11 to +27% (6 values) in ZrO2 and its alloys."], "members": [{"member": "La", "r²SCAN+rVV10": 20.1, "r²SCAN": 20.5, "PBEsol": 21.0, "LDA": 19.8, "HSE06": 19.7}, {"member": "Al", "r²SCAN+rVV10": 19.5, "r²SCAN": 19.9, "PBEsol": 20.6, "LDA": 19.4, "HSE06": 19.2}, {"member": "Y", "r²SCAN+rVV10": 19.4, "r²SCAN": 19.8, "PBEsol": 20.3, "LDA": 19.1, "HSE06": 19.0}, {"member": "Gd", "r²SCAN+rVV10": 19.5, "r²SCAN": 19.9, "PBEsol": 20.4, "LDA": 19.2, "HSE06": 19.2}, {"member": "Ga", "r²SCAN+rVV10": 19.7, "r²SCAN": 20.2, "PBEsol": 20.8, "LDA": 19.5, "HSE06": 19.7}], "agreement": {"margin": 0.2, "all methods": {"on_each_member's_sign": {"agree": 5, "disagree": 0}, "on_each_pair's_order": {"agree": 4, "disagree": 0, "too_close_to_tell": 6}}, "r²SCAN against r²SCAN+rVV10": {"on_each_member's_sign": {"agree": 5, "disagree": 0}, "on_each_pair's_order": {"agree": 5, "disagree": 0, "too_close_to_tell": 5}, "mean_difference": 0.42, "mean_absolute_difference_as_percent_of_the_mean_size": 2.1, "mean_absolute_difference_in_changes_between_members_as_percent_of_their_mean_size": 12.5}, "PBEsol against r²SCAN+rVV10": {"on_each_member's_sign": {"agree": 5, "disagree": 0}, "on_each_pair's_order": {"agree": 4, "disagree": 0, "too_close_to_tell": 6}, "mean_difference": 0.98, "mean_absolute_difference_as_percent_of_the_mean_size": 5.0, "mean_absolute_difference_in_changes_between_members_as_percent_of_their_mean_size": 37.5}, "LDA against r²SCAN+rVV10": {"on_each_member's_sign": {"agree": 5, "disagree": 0}, "on_each_pair's_order": {"agree": 5, "disagree": 0, "too_close_to_tell": 5}, "mean_difference": -0.24, "mean_absolute_difference_as_percent_of_the_mean_size": 1.2, "mean_absolute_difference_in_changes_between_members_as_percent_of_their_mean_size": 31.2}, "HSE06 against r²SCAN+rVV10": {"on_each_member's_sign": {"agree": 5, "disagree": 0}, "on_each_pair's_order": {"agree": 4, "disagree": 0, "too_close_to_tell": 6}, "mean_difference": -0.28, "mean_absolute_difference_as_percent_of_the_mean_size": 1.4, "mean_absolute_difference_in_changes_between_members_as_percent_of_their_mean_size": 56.2}}}]}